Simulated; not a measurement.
{"formula": "TaNb2W", "space_group": "Fm-3m", "property": "plasma frequency and Fermi velocity", "method": {"name": "r²SCAN", "program": "The DFT code and BoltzTraP2 26.3.1", "known_error": "In our tests on 28 metals, its plasma frequencies missed the measured ones by 13% in the median and were mostly too high, most of all in the magnets Fe and FeSn, at 1.7 and 2.6 times the measured."}, "notes": ["BoltzTraP2 interpolated the bands from 104 irreducible k-points. The sums over the Fermi surface are at 300 K, without spin–orbit coupling. The plasma frequency is Drude's, unscreened. All electrons are taken to have one mean free path λ, which isn't calculated. Correlations that make electrons heavier are left out."], "caution": "The crystal's structure or ground state is in some doubt; see the notes after the results.", "structure": {"cell": {"a": 6.525}, "sites": [["Ta", "4a", 0, 0, 0], ["Nb", "8c", 0.25, 0.25, 0.25], ["W", "4b", 0.5, 0.5, 0.5]], "relaxed_in": "r²SCAN", "starting_structure": "a calculated one from the Alexandria database"}, "values": {"plasma_frequency_eV": 8.5, "rms_fermi_velocity_1e5_m_per_s": 6.92, "resistivity_times_mean_free_path_1e-16_ohm_m2": 4.98}, "ground_state": {"method": "r²SCAN", "program": "dft", "energy_above_hull_meV_per_atom": 45, "magnetic_order": "none"}, "notes_on_the_results": {"notes": ["On their own k-mesh, these sums have 1.00 states per eV and atom at the Fermi level.", "The remaining notes are on the crystal's structure and ground state.", "Another structure of this formula, one from OQMD in space group F-43m, lies 25 meV per atom below the crystal."]}, "run_times": {"this_property": ["r²SCAN single point with band energies, 3 runs (4 atoms, 9×9×9 k-mesh): from 5 s (bands at 104 k-points) to 12 s (bands at 320 k-points) on 4 vCPUs (Intel Xeon), summing to 24 s.", "BoltzTraP2, band interpolation and Boltzmann transport, 2 runs (4 atoms, 5 bands): 10 s (45 irreducible k-points) and 10 s (104 irreducible k-points) on 4 vCPUs (AMD EPYC).", "Together these used 2.9 vCPU-minutes."]}}